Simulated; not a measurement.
{"formula": "BaSb2B4O12", "space_group": "C2/c", "property": "large polarons", "method": {"name": "r²SCAN, by Fröhlich's model and Feynman's solution of it, from the band masses, the Born charges and the vibrations at Γ", "program": "dft", "known_error": "In our tests on six simple semiconductors and halides, the electrons' coupling lay within 20% of the value that follows from measurements in five (listed by Devreese, arXiv:cond-mat/0004497) and was half of it in CuCl (whose measured phonon we took from memory), and holes, edges of d or f bands and compounds of Pb, Bi or Po weren't tested."}, "notes": ["Spin–orbit coupling is left out. Where an edge is made of the levels of Sb, other than s levels, it can change that carrier's mass severalfold, and the other values change with the mass.", "Masses are in electron masses, at the polar phonons' energy from each band edge, and α is the Fröhlich coupling. The model leaves out short-range forces, which can trap a carrier whatever its α.", "Here k is in the reciprocal vectors of the cell that is given.", "The remaining notes are on the crystal's structure and ground state.", "The gap in r²SCAN is typically 20 to 30% too narrow, by our tests."], "caution": "Some of these results are doubtful; see the notes after them.", "values": {"electron_frohlich_coupling": 3.42, "electron_polaron_binding_meV": 173, "electron_polaron_mass_m_e": 1.5, "hole_frohlich_coupling": 8.24, "hole_polaron_binding_meV": null, "hole_polaron_mass_m_e": null, "mean_longitudinal_polar_phonon_meV": 48}, "structure": {"cell": {"a": 6.982, "b": 11.857, "c": 11.108, "beta": 102.64}, "sites": [["Ba", "4e", 0, 0.5339, 0.25], ["Sb", "4c", 0.25, 0.25, 0], ["Sb", "4e", 0, 0.1924, 0.25], ["B", "8f", 0.1175, 0.0273, 0.8915], ["B", "8f", 0.1482, 0.1719, 0.6203], ["O", "8f", 0.0279, 0.2617, 0.5872], ["O", "8f", 0.0768, 0.0621, 0.6232], ["O", "8f", 0.1531, 0.3186, 0.3423], ["O", "8f", 0.1627, 0.0768, 0.3543], ["O", "8f", 0.1939, 0.1824, 0.1486], ["O", "8f", 0.2255, 0.4049, 0.0624]], "relaxed_in": "r²SCAN", "starting_structure": "a measured one from the Crystallography Open Database"}, "ground_state": {"method": "r²SCAN", "program": "dft", "energy_above_hull_meV_per_atom": 0, "magnetic_order": "none"}, "notes_on_the_results": {"notes": ["ε∞ is 3.06 and ε₀ is 9.07, and 1/ε∞ − 1/ε₀, as a mean over directions, is 0.216. The longitudinal polar modes that screen most lie between 12 and 179 meV. One mean stands for them only roughly.", "Electrons, at Γ: the conductivity mass is 0.68, and α uses ⟨√m⟩² = 0.69. Summed over the polar modes, α is 3.42, and with a mean phonon of 48 meV the length √(ħ/2mω) is 10.7 Å. The polaron is bound by 173 meV, and its mass is 1.5.", "Holes, at the zone-boundary point k = (0, 1, 0): the conductivity mass is 3.7, and α uses ⟨√m⟩² = 3.8. Summed over the polar modes, α is 8.24, and with a mean phonon of 47 meV the length √(ħ/2mω) is 4.6 Å. The polaron is bound by 478 meV, and its mass is 150. The polaron's binding and mass count as no value, since so strongly coupled a carrier may well trap itself and hop, which a large polaron's model doesn't describe."]}, "run_times": {"this_property": ["r²SCAN DFPT Γ-point phonons, permittivity and Born charges with their ground state (38 atoms, 24 k-points, further k-points of its own for the field's response): 1.9 min on 16 vCPUs (AMD EPYC).", "r²SCAN single point with band energies, 2 runs (38 atoms, 24 k-points, bands at 105 k-points): 25 to 29 s each on 16 vCPUs (AMD EPYC).", "Together these used 45 vCPU-minutes."]}}